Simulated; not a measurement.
{"formula": "Pb2ZnNpO8", "space_group": "Cmmm", "property": "relaxed structure and formation energy", "method": {"name": "r²SCAN", "program": "dft", "known_error": "On compounds of Pa to Cm in our tests, with or without rVV10, it missed over 50 measured formation enthalpies by 0.07 to 0.08 eV per atom and 147 volumes by 2.2% on average."}, "notes": ["A learned potential took the relaxation's first steps, and DFT finished it. No distortion of lower symmetry was looked for, except any that an order of spins or orbitals brings, so the crystal may be unstable against one.", "The values with spin–orbit coupling rest on a further run, with no atom moved and the spins started along c. All the others leave it out. With Pa to Cm we haven't tested the coupling's effect on the formation energy against measurement, and it can differ much between functionals and between programs.", "The hull is built from a list of measured and predicted phases of these elements, in the same method. Most of those were relaxed by a learned potential and then loosely by DFT, which in a few left the potential's cell as it was.", "In our tests the cohesive energies of Th to Cm missed by up to 1 eV per atom.", "Without spin–orbit coupling, which lowers free atoms of Tl, Pb, Bi and Po, the cohesive energy is too high.", "A label such as O1 counts that element's sites, in the structure's order.", "The formation energy is relative to fcc Pb, hcp Zn, α-Np and O₂ molecules.", "Our list of phases has no other structure of this formula, so none was compared.", "A partly filled 5f shell has several states in r²SCAN, and a calculation can end in one that is up to 0.1 eV per atom above the lowest, with another gap and another ranking of the magnetic orders.", "The moments on neptunium are the spins alone, without the orbital moment, which opposes the spin and is usually as large or larger. The real moments on neptunium, and their order, may be quite different, or they may vanish.", "Neptunium has no stable isotope, so this crystal is radioactive.", "Its gap is called direct or indirect in the zone of the magnetic cell, which is twice as large as the crystal's primitive cell and folds its bands. r²SCAN puts the filled 5f levels of neptunium too high and the empty ones too low, so the real gap may be much wider than r²SCAN's, as it was by 1.5 to 2 eV in our tests of three dioxides.", "With spin–orbit coupling a gap in r²SCAN is usually too narrow, so it needn't be nearer the real one than the gap without.", "r²SCAN can choose the wrong magnetic order, or give one to a crystal that really has none."], "values": {"formation_energy_eV_per_atom": -1.71, "energy_above_hull_meV_per_atom": 61, "cohesive_energy_eV_per_atom": 4.56, "band_gap_eV": 1.34, "gap_is_direct": true, "least_direct_gap_eV": 1.34, "density_g_per_cm3": 8.64, "volume_Å3_per_atom": 13.53, "magnetic_order": "antiferromagnetic", "kind_of_order_is_decided_in_this_method": true, "net_moment_μB_per_formula_unit": 0.0, "formation_energy_with_spin_orbit_eV_per_atom": -1.691, "band_gap_with_spin_orbit_eV": 1.22, "dimensions_of_bonding": 3, "is_polar": false, "nearest_neighbours_Å": {"Np–O": 2.02, "Zn–O": 2.07, "Pb–O": 2.13}, "neighbours": {"Pb": "6 O (2 at 2.13, 2 at 2.16 and 2 at 2.23 Å) [PbO₆ octahedron, angles 78 to 98°]", "Zn": "6 O (2 at 2.07 and 4 at 2.17 Å) [ZnO₆ octahedron, angles 75 to 105°]", "Np": "6 O (4 at 2.02 and 2 at 2.16 Å) [NpO₆ octahedron, angles 82 to 98°]", "O1": "1 Zn at 2.07 Å and 2 Pb at 2.13 Å", "O2": "1 Np at 2.16 Å and 2 Pb at 2.16 Å", "O3": "1 Np at 2.02 Å, 1 Zn at 2.17 Å and 1 Pb at 2.23 Å"}, "shortest_distances_of_other_pairs_Å": {"Pb–Pb": 3.14, "Zn–Np": 3.25, "Pb–Zn": 3.85, "Pb–Np": 3.9}, "lowest_mixture_of_other_formulas": [{"formula": "PbNpO4", "space_group": "Pbcm", "share_of_atoms": 0.5, "formation_energy_eV_per_atom": -2.509, "structure_is_by_analogy": true}, {"formula": "PbO2", "space_group": "P4_2/mnm", "share_of_atoms": 0.25, "formation_energy_eV_per_atom": -0.964, "structure_is_from": "the Materials Project"}, {"formula": "ZnO", "space_group": "P6_3mc", "share_of_atoms": 0.167, "formation_energy_eV_per_atom": -1.636, "structure_is_from": "the Materials Project"}, {"formula": "O2", "space_group": "C2/m", "share_of_atoms": 0.083, "formation_energy_eV_per_atom": -0.028, "structure_is_from": "the Materials Project"}], "energy_above_that_mixture_meV_per_atom": 61}, "structure": {"cell": {"a": 7.033, "b": 7.094, "c": 6.509}, "sites": [["Pb", "4k", 0, 0, 0.2416], ["Zn", "2b", 0.5, 0, 0], ["Np", "2c", 0.5, 0, 0.5], ["O", "4g", 0.2052, 0, 0], ["O", "4h", 0.1936, 0, 0.5], ["O", "8n", 0, 0.3136, 0.2651]], "relaxed_in": "r²SCAN", "before_relaxation": {"source": "a calculated one from the Alexandria database", "space_group": "Cmmm", "cell": {"a": 7.126, "b": 7.221, "c": 6.597}, "sites": [["Pb", "4k", 0, 0, 0.2423], ["Zn", "2b", 0.5, 0, 0], ["Np", "2c", 0.5, 0, 0.5], ["O", "4g", 0.2058, 0, 0], ["O", "4h", 0.1958, 0, 0.5], ["O", "8n", 0, 0.3152, 0.2681]]}}, "notes_on_the_results": {"notes": ["Through its 6 O, Pb shares edges with 2 Pb, and corners with 4 Zn and 4 Np. Through its 6 O, Zn shares edges with 2 Np, and corners with 8 Pb. Through its 6 O, Np shares edges with 2 Zn, and corners with 8 Pb."]}, "run_times": {"relaxation_and_ground_state": ["The learned potential PET-OMat, first guess at the structure, which DFT may not use (12 atoms): 9 s on 4 vCPUs (AMD EPYC).", "r²SCAN single point, 9 runs: from 10 s (12 atoms, 32 k-points, light settings) to 75 s (12 atoms, 256 k-points, spin-polarised) on 4 vCPUs (Intel Xeon), summing to 5.0 min.", "r²SCAN single point, 7 runs (spin-polarised): from 20 s (24 atoms, 16 k-points, light settings) to 70 s (24 atoms, 128 k-points) on 16 vCPUs (Intel Xeon), summing to 3.7 min.", "r²SCAN relaxation (12 atoms, 72 k-points, spin-polarised, 7 steps): 35 s on 16 vCPUs (Intel Xeon).", "r²SCAN single point with band energies, 3 runs (24 atoms, spin-polarised): from 36 s (16 k-points, bands at 13 k-points) to 2.1 min (128 k-points, bands at 93 k-points) on 16 vCPUs (Intel Xeon), summing to 4.3 min.", "r²SCAN+SOC single point with band energies, 2 runs (24 atoms, 16 k-points): 6.0 min (bands at 13 k-points) and 33 min (with a search for the band edges over many further k-points) on 16 vCPUs (Intel Xeon).", "Together these used 13 vCPU-hours."]}}